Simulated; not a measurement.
{"formula": "CaRuIn5", "space_group": "P4/mmm", "property": "Bader charges", "method": {"name": "r²SCAN, with Bader's analysis of the density", "program": "our DFT code", "known_error": "In our tests on over 100 crystals, our DFT code's and VASP's mean charges of an element differed by 0.01 e in the median, and by about 0.3 e at most, in perchlorates, where our DFT code's match a calculation with all the electrons."}, "notes": ["Sites are numbered by element in the order of the structure's list, and are given only where an element's atoms differ by 0.05 e or more.", "A Bader charge is not an oxidation state: in a salt it's usually smaller, and in an alloy it also counts how the atoms share the space.", "Our own script averages the atoms' charges, and gives any maximum of the density on a bond between two like atoms of a non-metal or metalloid to those atoms.", "Electrons between the atoms, as in an electride, count as an atom's unless the density has a maximum there."], "structure": {"cell": {"a": 4.66, "c": 7.509}, "sites": [["Ca", "1a", 0, 0, 0], ["Ru", "1b", 0, 0, 0.5], ["In", "1c", 0.5, 0.5, 0], ["In", "4i", 0, 0.5, 0.3037]], "relaxed_in": "r²SCAN", "starting_structure": "a calculated one from the Alexandria database"}, "values": {"mean_charges_e": {"Ca": 1.29, "Ru": -0.91, "In": -0.08}, "charges_of_unlike_sites_e": {"In1": -0.59, "In2": 0.05}, "mean_basin_volumes_Å3": {"Ca": 14.1, "Ru": 22.1, "In": 25.4}}, "ground_state": {"method": "r²SCAN", "program": "our DFT code", "energy_above_hull_meV_per_atom": 79, "magnetic_order": "none"}, "run_times": {"this_property": ["Our DFT code, r²SCAN single point with Bader charges (7 atoms, 576 k-points): 26 s on 4 vCPUs (AMD EPYC)."]}}